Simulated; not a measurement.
{"material": "Cmce Ga(001) on R-3m PtCoO₂(0001)", "family": "joints between two conductors", "design": {"substrate": "PtCoO2", "film": "Ga", "fit": 1}, "method": "One abrupt interface between two stoichiometric slabs in vacuum, at 0 K, with the film strained to the substrate. Indices are on the axes of each space group's standard setting. Each crystal was relaxed beforehand in r²SCAN+rVV10 in VASP. The learned potential PET-MAD ranked its faces and endings, and with D3 chose the arrangement, and but for magnetic metals and some other magnets set the film's thinning and inner displacements and each slab's far face, which DFT holds as they are. r²SCAN+rVV10 in our DFT code (PAW, 480 eV, dipole correction) relaxed up to 6 Å on each side of the interface, and the same atoms of each slab alone, for up to three pairs of endings. The values are those of the pair with the highest work of separation less the cost of its two cuts, which is the potential's less what the bare slabs gain in DFT.", "check_against_measurements": {"summary": "The works were compared with published values for 30 pairs. The 6 pairs of solid elements, whose values rest on estimated surface energies, were 0.27 J/m² off (root mean square), but the 24 of a metal on a carbide, nitride or boride, mostly measured as liquid drops and then raised by 28% (the median by which the solid metals' calculated surface energies exceed their liquids' measured surface tensions), were 1.3 J/m² too high on average, and their differences hardly beat predicting none (1.15 against 1.26 J/m²). The work functions of 41 faces, nearly all of elements, were 0.31 eV off, and 0.11 eV too low on average. Works between other compounds, and the distance, are unchecked. About a fifth of the library was added after this comparison: most of its magnets, ordered alloys and semimetals, every crystal of over 24 atoms, and those with Pr, Nd or a noble gas.", "properties": {"work of separation": {"bar": "missed, with an error in a change of 1.18 J/m², against a bar of 0.45 and 1.44 for predicting no change", "least_change_taken_as_resolved": "1.45 J/m²"}, "contact potential": {"bar": "missed, with an error in a change of 0.41 eV, against a bar of 0.30 and 0.82 for predicting no change", "least_change_taken_as_resolved": "0.45 eV"}}}, "warnings": ["Nothing tests how far the two crystals would react in time, or whether this interface could be grown. Other faces, endings or oxygen contents can give very different values."], "caution": "Some of these results are doubtful; see the notes after them.", "substrate": {"formula": "PtCoO2", "space_group": "R-3m", "lattice_lengths_A": [2.815, 2.815, 17.819], "face": "(0001)", "cells_in_the_ending": 1, "outer_planes_before_relaxing": "Pt, O at 2.0 Å, Co at 3.0 Å", "on_the_relaxed_bare_face": "each element's outermost atom lies at a depth of 0.0 Å for Pt, 2.1 Å for O and 3.0 Å for Co", "bare_work_function_eV": 5.28}, "film": {"formula": "Ga", "space_group": "Cmce", "lattice_lengths_A": [4.465, 7.564, 4.483], "face": "(001)", "cells_in_the_ending": 1, "outer_planes_before_relaxing": "Ga, Ga at 0.8 Å, Ga at 2.2 Å, Ga at 3.0 Å", "note": "The lattice lengths are the unstrained crystal's, and the bare levels the strained film's.", "bare_work_function_eV": 4.24}, "fit": "3 cells of Ga(001) on 7 of PtCoO₂(0001), with [010] along [41-50], in 48.1 Å² and 92 atoms; the film is strained by −1.5% and −3.7% in the plane and +3.3% along its normal", "values": {"work_of_separation_J_per_m2": 4.95, "shortest_distance_across_A": 2.43, "contact_potential_eV": -1.04}, "standard_errors": {}, "definitions": {"work_of_separation_J_per_m2": "The energy to part the interface into two relaxed slabs, with the film still strained.", "shortest_distance_across_A": "The shortest distance between an atom of the substrate and one of the film.", "contact_potential_eV": "The film's work function less the substrate's, on the bare faces that join."}, "search": ["the learned potential PET-MAD, with D3's dispersion, relaxed 32 placings of 2 pairs of endings, and has a work of separation of 4.58 J/m² for this one", "PtCoO₂ ends, before relaxing and in one cell of its face, in Pt, O at 2.0 Å, Co at 3.0 Å", "Ga ends, before relaxing and in one cell of its face, in Ga, Ga at 0.8 Å, Ga at 2.2 Å, Ga at 3.0 Å"], "other_endings": [], "bonding": "shortest distance across 2.43 Å (Ga–Pt, the film's atom first); contacts within 1.17 times their covalent radii and 0.7 Å of both atoms' shortest: Ga–Pt 37.5 per nm² at 2.43–2.61 Å", "structure": {"cell_A": [[-1.408, 7.315, 0.0], [-5.631, -4.876, 0.0], [0.0, 0.0, 38.4]], "symbols": "O Co O Pt O Co O Pt O Co O Pt O Co O Pt O Co O Pt O Co O Pt O Co O Pt O Co O Pt O Co O Pt O Co O Pt O Co O Pt O Co O Pt O Co O Pt O Co O Pt Ga Ga Ga Ga Ga Ga Ga Ga Ga Ga Ga Ga Ga Ga Ga Ga Ga Ga Ga Ga Ga Ga Ga Ga Ga Ga Ga Ga Ga Ga Ga Ga Ga Ga Ga Ga", "substrate_atoms": 56, "positions_from_the_learned_potential_A": [[-2.81, -1.63, 7.34], [-4.22, -0.81, 8.21], [-5.63, -0.0, 9.21], [-5.63, -0.0, 11.18], [-5.63, -0.0, 13.18], [-2.82, -1.62, 14.14], [-4.23, -0.81, 15.1], [-4.25, -0.82, 17.24], [-4.22, 0.81, 7.34], [-5.63, 1.62, 8.21], [-7.04, 2.44, 9.21], [-1.41, 7.31, 11.18], [-7.03, 2.44, 13.17], [-4.22, 0.81, 14.13], [-5.63, 1.63, 15.07], [-5.64, 1.63, 17.2], [-1.41, 0.81, 7.34], [-2.81, 1.62, 8.21], [-4.22, 2.44, 9.21], [-4.22, 2.44, 11.18], [-4.22, 2.44, 13.18], [-1.41, 0.82, 14.12], [-2.8, 1.62, 15.08], [-2.82, 1.61, 17.23], [-2.81, 3.25, 7.34], [-4.22, 4.06, 8.21], [-4.22, -2.44, 9.21], [-4.22, -2.44, 11.18], [-4.22, -2.44, 13.18], [-2.82, 3.25, 14.15], [-4.22, 4.07, 15.12], [-4.21, 4.06, 17.28], [-5.63, 3.25, 7.34], [-5.63, -3.25, 8.21], [-1.41, 2.44, 9.21], [-1.41, 2.44, 11.18], [-1.41, 2.45, 13.17], [-5.63, 3.25, 14.14], [-5.65, -3.26, 15.08], [-5.65, -3.26, 17.22], [-5.63, -1.63, 7.34], [-1.41, 4.06, 8.21], [-2.81, 4.87, 9.21], [-2.82, 4.88, 11.18], [-2.82, 4.88, 13.18], [-5.64, -1.62, 14.14], [-1.41, 4.07, 15.1], [-1.41, 4.07, 17.26], [-1.41, 5.69, 7.34], [-1.41, -0.81, 8.21], [-2.81, -0.0, 9.21], [-2.82, -0.0, 11.18], [-2.82, -0.0, 13.17], [-1.41, 5.69, 14.13], [-1.41, -0.79, 15.07], [-1.4, -0.79, 17.18], [-3.89, 3.66, 31.06], [-2.95, -1.26, 30.83], [-3.62, 2.07, 28.95], [-3.18, -0.23, 28.29], [-3.89, 3.51, 26.65], [-2.92, -1.51, 25.91], [-3.62, 2.14, 24.35], [-3.23, -0.15, 23.63], [-3.89, 3.42, 21.91], [-2.86, -1.54, 21.51], [-4.17, 0.81, 19.14], [-2.72, -1.46, 19.09], [-1.08, 0.41, 31.06], [-1.54, 2.81, 30.83], [-2.21, 6.14, 28.95], [-1.77, 3.83, 28.29], [-1.08, 0.26, 26.65], [-1.51, 2.55, 25.91], [-2.22, 6.2, 24.35], [-1.73, 3.92, 23.54], [-1.03, 0.15, 21.96], [-1.55, 2.46, 21.32], [-1.49, 5.82, 19.11], [-2.79, 3.14, 19.16], [-5.3, -0.4, 31.06], [-5.76, 1.99, 30.83], [-5.02, -1.99, 28.95], [-5.99, 3.02, 28.29], [-5.3, -0.56, 26.65], [-5.74, 1.74, 25.91], [-5.03, -1.93, 24.35], [-6.01, 3.08, 23.58], [-5.27, -0.68, 21.76], [-5.73, 1.71, 21.18], [-5.71, -1.76, 19.19], [-5.72, 3.31, 19.14]], "relaxed_positions_A": [[-2.81, -1.63, 7.34], [-4.22, -0.81, 8.21], [-5.63, -0.0, 9.21], [-5.63, -0.0, 11.18], [-5.63, -0.0, 13.18], [-2.82, -1.63, 14.15], [-4.23, -0.81, 15.11], [-4.24, -0.82, 17.26], [-4.22, 0.81, 7.34], [-5.63, 1.62, 8.21], [-7.04, 2.44, 9.21], [-1.41, 7.31, 11.18], [-7.03, 2.44, 13.17], [-4.22, 0.81, 14.14], [-5.63, 1.62, 15.08], [-5.63, 1.64, 17.22], [-1.41, 0.81, 7.34], [-2.81, 1.62, 8.21], [-4.22, 2.44, 9.21], [-4.22, 2.44, 11.18], [-4.22, 2.44, 13.18], [-1.41, 0.81, 14.13], [-2.81, 1.61, 15.1], [-2.83, 1.61, 17.24], [-2.81, 3.25, 7.34], [-4.22, 4.06, 8.21], [-4.22, -2.44, 9.21], [-4.22, -2.44, 11.18], [-4.23, -2.44, 13.18], [-2.82, 3.25, 14.16], [-4.22, 4.06, 15.13], [-4.21, 4.05, 17.31], [-5.63, 3.25, 7.34], [-5.63, -3.25, 8.21], [-1.41, 2.44, 9.21], [-1.41, 2.44, 11.18], [-1.41, 2.45, 13.18], [-5.63, 3.25, 14.15], [-5.65, -3.26, 15.11], [-5.63, -3.24, 17.24], [-5.63, -1.63, 7.34], [-1.41, 4.06, 8.21], [-2.81, 4.87, 9.21], [-2.82, 4.88, 11.18], [-2.82, 4.87, 13.18], [-5.63, -1.63, 14.15], [-1.41, 4.07, 15.11], [-1.41, 4.08, 17.27], [-1.41, 5.69, 7.34], [-1.41, -0.81, 8.21], [-2.81, -0.0, 9.21], [-2.82, -0.0, 11.18], [-2.82, -0.01, 13.17], [-1.41, 5.69, 14.14], [-1.4, -0.8, 15.09], [-1.39, -0.79, 17.2], [-3.9, 3.62, 31.14], [-2.96, -1.3, 30.92], [-3.63, 2.03, 29.03], [-3.19, -0.27, 28.37], [-3.9, 3.46, 26.73], [-2.93, -1.56, 25.99], [-3.63, 2.09, 24.43], [-3.24, -0.2, 23.7], [-3.88, 3.42, 22.1], [-2.85, -1.56, 21.52], [-4.19, 0.8, 19.18], [-2.71, -1.46, 19.13], [-1.09, 0.37, 31.14], [-1.55, 2.76, 30.92], [-2.22, 6.09, 29.03], [-1.78, 3.79, 28.37], [-1.09, 0.21, 26.73], [-1.52, 2.51, 25.99], [-2.23, 6.16, 24.43], [-1.69, 3.9, 23.59], [-1.07, 0.16, 22.06], [-1.53, 2.47, 21.34], [-1.47, 5.83, 19.15], [-2.77, 3.1, 19.2], [-5.31, -0.44, 31.14], [-5.77, 1.95, 30.92], [-5.03, -2.03, 29.03], [-6.0, 2.98, 28.37], [-5.31, -0.6, 26.73], [-5.75, 1.69, 25.99], [-5.04, -1.97, 24.43], [-6.04, 3.04, 23.66], [-5.24, -0.63, 21.82], [-5.74, 1.75, 21.24], [-5.71, -1.73, 19.22], [-5.73, 3.27, 19.18]], "largest_force_eV_per_A": 0.025}, "notes_on_the_results": {"warnings": ["The joined cell has rearranged, moving an atom of Ga in Ga by 1.5 Å, and another search could end elsewhere."]}, "run_times": ["structure search with the learned potential PET-MAD and D3 (92 atoms): 127 s on 16 vCPUs (Intel Xeon).", "r²SCAN+rVV10 relaxation of a slab in our DFT code, 3 runs (36 to 92 atoms): 53 to 544 s each on 16 vCPUs (AMD EPYC, Intel Xeon).", "r²SCAN+rVV10 single point of a slab in our DFT code, 3 runs (36 to 92 atoms): 84 to 482 s each on 16 vCPUs (Intel Xeon)."]}